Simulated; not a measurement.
{"formula": "CuZnP", "space_group": "C2", "property": "orbital make-up of the electronic states", "method": {"name": "r²SCAN, with Löwdin's projections of the states", "program": "our DFT code", "known_error": "In our tests on 61 crystals, our DFT code and VASP agreed within 0.05 eV on a centre and 1 point on a share nine times in ten, but another choice of orbitals often changes a share by 10 to 60% of itself, and typically moves a centre by 0.1 eV, or by 0.3 for an early metal's d and 0.7 for a metal's p."}, "notes": ["Our DFT code projects the states on free atoms' orbitals, made orthogonal by Löwdin's method, and our own script averages over energy, so counts and shares are approximate.", "A shell's centre is the mean energy of the middle 80% of its filled states, over all its element's atoms, and its marks are the means around their 10% and 90% points. Its count includes its share of the bonds, so a formally empty shell has one too.", "In our tests against measurement (in arXiv:1505.05245 and arXiv:2007.11150), r²SCAN put the d states of Zn and Cd 1.6 to 3.2 eV too high.", "Energies are from the Fermi level, and states are counted down to −12 eV, or −17 for Zn 3d and P 3p. A shell may have gaps between its marks, so its centre is a mean and needn't be a level. Weight in a distant band can pull a mark far out, and the centre too.", "Densities of states are of both spins, and are converged to about 5%, except beside narrow peaks and in dips. Those at the Fermi level are averaged over about 0.1 eV, so beside a steep edge they take in its tail."], "caution": "Some of these results are doubtful; see the notes after them.", "values": {"filled_shells": {"Cu 3d": {"electrons_per_atom": 9.8, "centre_eV": -3.46, "lower_mark_eV": -4.9, "upper_mark_eV": -2.2}, "Zn 3d": {"electrons_per_atom": 10.0, "centre_eV": -8.13, "lower_mark_eV": -8.5, "upper_mark_eV": -7.5}, "P 3p": {"electrons_per_atom": 4.6, "centre_eV": -4.33, "lower_mark_eV": -7.7, "upper_mark_eV": -1.3}}, "states_at_the_fermi_level_per_eV_per_atom": 0.015, "mean_states_per_eV_per_atom_in_ranges_from_the_fermi_level": {"−1.5 to 0 eV": 0.23, "−0.3 to 0 eV": 0.025, "0 to 0.3 eV": 0.013, "0 to 1.5 eV": 0.17}, "shares_at_the_fermi_level_percent": {"P 3p": 44, "Cu 3d": 15, "Zn 3d": 2, "the rest": 40}, "states_at_the_fermi_level_per_eV_per_atom_of_its_element": {"Cu 3d": 0.007, "Zn 3d": 0.001, "P 3p": 0.02}}, "structure": {"cell": {"a": 6.956, "b": 4.155, "c": 6.909, "beta": 110.96}, "sites": [["Cu", "4c", 0.1323, 0, 0.4102], ["Zn", "4c", 0.105, 0.3925, 0.8569], ["P", "4c", 0.2277, 0.8659, 0.7564]], "relaxed_in": "r²SCAN", "starting_structure": "a calculated one from the Alexandria database"}, "ground_state": {"method": "r²SCAN", "program": "our DFT code", "energy_above_hull_meV_per_atom": 70, "magnetic_order": "none"}, "notes_on_the_results": {"notes": ["Within 1.5 eV of the Fermi level the density of states, per eV and atom and averaged over about 0.1 eV, is highest (0.55) at the lower end of that range. Within 1.5 eV of the Fermi level it is lowest (0.011) at +0.05 eV.", "The rest of the states lies in shells that aren't named, such as most elements' outer s, or in no orbital, as between the atoms. At the Fermi level it is so large that the named shells are a poor description. Most metals' empty p shells aren't projected on, so their neighbours' counts and shares take in part of that weight.", "The remaining notes are on the crystal's structure and ground state.", "Started from a learned potential's guess instead, DFT relaxes the crystal into another form, with space group R-3m and 14.89 Å³ per atom, which is 4 meV per atom lower.", "The ground state's bands, in r²SCAN, touch or overlap only slightly, and that functional can close a real gap."]}, "run_times": {"this_property": ["Our DFT code, r²SCAN single point with density of states (6 atoms, 11×11×11 k-mesh, 20×20×20 k-mesh for the density of states): 1.7 min on 16 vCPUs (Intel Xeon)."]}}